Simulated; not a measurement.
{"formula": "Sc6WO12", "space_group": "R-3", "property": "Bader charges", "method": {"name": "r²SCAN, with Bader's analysis of the density", "program": "our DFT code", "known_error": "In our tests on over 100 crystals, our DFT code's and VASP's mean charges of an element differed by 0.01 e in the median, and by about 0.3 e at most, in perchlorates, where our DFT code's match a calculation with all the electrons."}, "notes": ["Sites are numbered by element in the order of the structure's list, and are given only where an element's atoms differ by 0.05 e or more.", "A Bader charge is not an oxidation state: in a salt it's usually smaller, and in an alloy it also counts how the atoms share the space.", "Our own script averages the atoms' charges, and gives any maximum of the density on a bond between two like atoms of a non-metal or metalloid to those atoms.", "The values leave out spin–orbit coupling.", "The remaining notes are on the crystal's structure and ground state.", "In a wide-gap oxide of Ti, V, Nb, Ta, Mo or W, the gap in r²SCAN is typically 0 to 15% below the measured edge of absorption, by our tests."], "structure": {"cell": {"a": 9.242, "c": 8.728}, "sites": [["Sc", "18f", 0.0331, 0.2498, 0.639], ["W", "3a", 0, 0, 0], ["O", "18f", 0.0243, 0.1847, 0.8796], ["O", "18f", 0.0242, 0.2169, 0.3945]], "relaxed_in": "r²SCAN", "starting_structure": "a calculated one from the Materials Cloud three-dimensional crystals database, as copied in the data set Massive Atomic Diversity"}, "values": {"mean_charges_e": {"Sc": 2.12, "W": 3.19, "O": -1.32}, "charges_of_unlike_sites_e": {"O1": -1.28, "O2": -1.36}, "mean_basin_volumes_Å3": {"Sc": 8.5, "W": 8.5, "O": 13.0}}, "ground_state": {"method": "r²SCAN", "program": "our DFT code", "energy_above_hull_meV_per_atom": 0, "magnetic_order": "none"}, "run_times": {"this_property": ["Our DFT code, r²SCAN single point with Bader charges (19 atoms, 160 k-points): 21 s on 4 vCPUs (Intel Xeon)."]}}